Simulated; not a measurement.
{"material": "amorphous Si₇₁Ca₂₉ oxynitride with 44% N", "family": "silicate glasses and oxynitrides", "design": {"base": "Si", "second": "Ca", "second_percent": 29, "third": null, "third_percent": 0, "fourth": null, "fourth_percent": 0, "nitrogen": 44}, "nominal_atomic_percent": {"Ca": 12.08, "N": 25.68, "O": 32.68, "Si": 29.56}, "method": "One cell of this glass, which learned potentials quenched from the melt and DFT then relaxed. One cell's values scatter about the glass's. Springs kept the hot anions from pairing. So fast a quench leaves more disorder than a real glass has, and the composition may really crystallise or unmix. VASP then calculated the cells in r²SCAN+rVV10 at one k-point, without spin. A cell counts as relaxed if no force is over 0.15 eV/Å. A learned potential proposes how the ions follow a strain or a field, and directions in which it slides are pinned. That can leave one cell's modulus a fifth too high. The moduli are Voigt's averages, an upper bound. Neighbours are counted within 1.32 times the cation's usual distance to its three nearest anions, and their means are over the cations. The mean bond length averages each kind of bond's median. The formation energy is from the elements' crystals and molecules, whose runs had their own cutoff and k-meshes, with no correction. The electrons' responses are plain r²SCAN's. The spectrum is of independent electrons on a finer mesh, with the empty bands raised by HSE06's shift. Tauc's line is fitted where α is 30,000 to 200,000 per cm, and no gap is given where it ends well below the cells' lowest transitions. The index is at 633 nm, from ε∞ in a finite field, with that spectrum's dispersion.", "check_against_measurements": {"summary": "Against measurements on dense films and bulk glasses of oxides and oxynitrides, this method's mean error, and its root-mean-square error in a change, were: density 1% low and 5% (45 cases); Young's modulus 18% low and 21% (29 cases); index 1% high and 3% (34 cases); dielectric constant κ 3% low and 37% (76 cases); Tauc gap 13% low and 23% (31 cases, and 1 with no value). Over amorphous materials of all sorts, they were 1% high and 2% for 50 bond lengths, and 1% high and 13% for 53 coordination numbers. No formation energy or thermal conductivity was compared.", "properties": {"density": {"bar": "met", "least_change_taken_as_resolved": "12%"}, "Young's modulus": {"bar": "missed, with an error in a change of 21% (23% among films), against a bar of 11% and 64% for predicting no change", "least_change_taken_as_resolved": "26%"}, "refractive index": {"bar": "missed, with an error in a change of 4.1% among films, against a bar of 3.5% and 19% for predicting no change", "least_change_taken_as_resolved": "7%"}, "dielectric constant κ": {"bar": "missed, with an error in a change of 37% (45% among films), against a bar of 15% and 90% for predicting no change", "least_change_taken_as_resolved": "45%"}, "Tauc gap": {"bar": "missed, with an error in a change of 23%, against a bar of 9% and 39% for predicting no change", "least_change_taken_as_resolved": "26%"}, "mean bond length": {"bar": "missed, with an error in a change of 2.7% among films, against a bar of 2% and 22% for predicting no change", "least_change_taken_as_resolved": "4%"}, "mean coordination number": {"bar": "missed, with an error in a change of 13% (15% among films), against a bar of 10% and 69% for predicting no change", "least_change_taken_as_resolved": "17%"}}}, "atoms_in_the_cell": {"Ca": 12, "N": 26, "O": 33, "Si": 30}, "density_g_per_cm3": 2.746, "youngs_modulus_gpa": 109.213, "mean_coordination": 4.595, "mean_bond_length_angstrom": 1.967, "formation_energy_ev_per_atom": -2.224, "static_dielectric_constant": 8.563, "refractive_index": 1.766, "tauc_gap_ev": 5.151, "bulk_modulus_gpa": 79.086, "shear_modulus_gpa": 43.003, "electronic_dielectric_constant": 3.048, "hse06_gap_between_levels_at_gamma_ev": 4.243, "failures": [], "structure_from_the_learned_potential": {"cubic_cell_side_angstrom": 11.061, "positions_angstrom": {"Ca": [[3.057, 3.332, 2.029], [6.051, 4.395, 10.076], [1.618, 9.327, 6.911], [0.722, 5.112, 10.868], [10.8, 2.112, 7.931], [7.252, 5.735, 6.503], [7.969, 0.627, 10.09], [0.001, 5.415, 7.392], [6.818, 2.539, 1.579], [10.541, 2.65, 2.271], [6.719, 7.798, 10.719], [3.012, 2.811, 5.236]], "N": [[6.336, 0.336, 2.122], [2.797, 8.419, 0.753], [1.771, 10.855, 0.574], [4.21, 4.704, 8.842], [6.917, 9.743, 9.324], [10.48, 9.011, 2.13], [9.759, 4.724, 0.972], [4.796, 5.07, 6.032], [2.665, 6.617, 10.154], [8.618, 6.451, 3.009], [5.434, 9.447, 7.345], [3.787, 2.678, 7.34], [2.614, 6.667, 7.254], [1.171, 3.951, 3.663], [6.547, 3.819, 7.748], [2.217, 5.685, 1.808], [7.114, 5.684, 0.786], [10.789, 9.522, 4.993], [0.301, 6.815, 3.729], [3.015, 2.236, 10.069], [1.808, 9.163, 3.258], [10.475, 1.834, 4.566], [3.691, 10.506, 2.74], [8.193, 9.406, 6.472], [10.364, 9.402, 10.35], [1.537, 9.118, 9.284]], "O": [[7.137, 7.794, 4.747], [5.983, 2.119, 10.455], [7.248, 7.346, 8.134], [3.346, 10.034, 5.56], [1.227, 2.494, 0.971], [8.125, 10.073, 3.71], [6.753, 8.482, 2.215], [10.555, 8.567, 7.597], [4.38, 1.954, 3.469], [8.883, 2.223, 0.6], [8.579, 1.85, 8.309], [5.131, 4.07, 1.519], [4.421, 7.704, 5.463], [0.646, 0.805, 9.777], [8.954, 7.445, 0.453], [0.441, 0.285, 6.758], [8.312, 10.013, 0.925], [9.548, 7.095, 5.643], [5.837, 9.967, 4.876], [1.8, 4.416, 8.775], [5.886, 6.136, 3.172], [2.74, 5.982, 4.534], [8.172, 3.962, 9.79], [1.702, 0.542, 4.473], [4.149, 1.31, 1.008], [10.674, 3.379, 9.886], [4.708, 6.582, 0.839], [0.75, 3.519, 6.327], [10.933, 6.696, 9.365], [4.515, 0.135, 9.544], [9.129, 4.33, 7.359], [9.896, 4.646, 4.691], [4.358, 8.68, 9.643]], "Si": [[2.48, 9.737, 1.739], [8.093, 3.391, 8.174], [4.521, 1.458, 10.482], [7.359, 9.426, 4.97], [3.64, 6.285, 5.878], [0.778, 10.309, 10.341], [10.983, 8.254, 9.182], [5.698, 5.555, 1.658], [7.327, 10.086, 2.258], [2.672, 10.357, 4.08], [0.225, 8.598, 3.474], [4.946, 4.006, 7.322], [3.065, 6.713, 0.843], [7.098, 7.216, 3.239], [0.041, 3.422, 4.876], [9.76, 8.703, 6.144], [2.834, 8.32, 10.103], [4.754, 9.215, 5.835], [8.702, 5.981, 1.293], [2.896, 5.788, 8.66], [0.155, 0.426, 5.175], [9.383, 3.566, 10.815], [4.738, 0.725, 2.472], [5.259, 9.894, 8.977], [1.59, 5.63, 3.42], [9.855, 6.213, 4.205], [1.708, 1.447, 10.943], [7.102, 8.915, 7.809], [9.61, 8.933, 0.803], [3.104, 3.313, 8.724]]}}, "structure_relaxed_by_dft": {"cubic_cell_side_angstrom": 11.024, "positions_angstrom": {"Ca": [[3.036, 3.306, 2.007], [6.043, 4.381, 10.043], [1.62, 9.309, 6.897], [0.736, 5.059, 10.834], [10.753, 2.106, 7.873], [7.288, 5.688, 6.463], [7.945, 0.612, 10.077], [11.017, 5.408, 7.361], [6.833, 2.58, 1.614], [10.512, 2.492, 2.273], [6.686, 7.77, 10.709], [3.034, 3.046, 5.197]], "N": [[6.321, 0.369, 2.103], [2.774, 8.389, 0.763], [1.752, 10.816, 0.576], [4.204, 4.71, 8.799], [6.903, 9.685, 9.287], [10.503, 9.014, 2.096], [9.739, 4.686, 0.991], [4.835, 5.127, 6.034], [2.644, 6.594, 10.124], [8.571, 6.438, 3.017], [5.409, 9.349, 7.316], [3.796, 2.702, 7.276], [2.619, 6.688, 7.219], [1.097, 3.909, 3.603], [6.547, 3.792, 7.712], [2.226, 5.641, 1.809], [7.097, 5.644, 0.807], [10.746, 9.489, 4.975], [0.301, 6.786, 3.724], [3.011, 2.24, 10.012], [1.837, 9.107, 3.282], [10.383, 1.817, 4.601], [3.678, 10.496, 2.74], [8.18, 9.398, 6.46], [10.3, 9.371, 10.3], [1.523, 9.079, 9.258]], "O": [[7.087, 7.788, 4.754], [5.978, 2.115, 10.429], [7.278, 7.285, 8.086], [3.335, 10.081, 5.574], [1.222, 2.496, 0.95], [8.11, 10.043, 3.694], [6.699, 8.466, 2.216], [10.527, 8.515, 7.569], [4.361, 1.993, 3.449], [8.866, 2.181, 0.605], [8.551, 1.803, 8.293], [5.095, 4.047, 1.486], [4.315, 7.734, 5.332], [0.645, 0.801, 9.722], [8.92, 7.415, 0.47], [0.436, 0.262, 6.752], [8.28, 9.981, 0.932], [9.515, 7.067, 5.636], [5.819, 9.979, 4.865], [1.792, 4.421, 8.72], [5.839, 6.111, 3.171], [2.719, 5.798, 4.555], [8.151, 3.922, 9.77], [1.638, 0.54, 4.419], [4.111, 1.301, 0.989], [10.654, 3.344, 9.85], [4.701, 6.56, 0.816], [0.767, 3.529, 6.286], [10.889, 6.651, 9.352], [4.503, 0.137, 9.486], [9.136, 4.262, 7.344], [9.831, 4.631, 4.701], [4.356, 8.649, 9.642]], "Si": [[2.47, 9.702, 1.755], [8.077, 3.349, 8.159], [4.51, 1.46, 10.433], [7.337, 9.425, 4.969], [3.638, 6.297, 5.842], [0.759, 10.271, 10.306], [10.938, 8.211, 9.158], [5.668, 5.529, 1.655], [7.287, 10.065, 2.254], [2.663, 10.348, 4.08], [0.244, 8.57, 3.461], [4.956, 4.021, 7.293], [3.054, 6.69, 0.844], [7.047, 7.2, 3.247], [0.008, 3.401, 4.855], [9.728, 8.676, 6.126], [2.823, 8.294, 10.075], [4.721, 9.211, 5.8], [8.685, 5.946, 1.304], [2.889, 5.792, 8.622], [0.126, 0.402, 5.168], [9.37, 3.532, 10.794], [4.72, 0.753, 2.462], [5.249, 9.847, 8.935], [1.558, 5.576, 3.398], [9.812, 6.19, 4.198], [1.71, 1.443, 10.89], [7.095, 8.854, 7.781], [9.576, 8.904, 0.802], [3.097, 3.313, 8.665]]}}, "run_times": ["melt and quench on the learned potential PET-MAD-S 1.6 (with VASP's single points, to correct its pressure), 6 runs (101 to 103 atoms): 7,093 to 7,779 s each on 4 vCPUs (AMD EPYC).", "r²SCAN+rVV10 relaxation in VASP, 6 runs (101 to 103 atoms): 370 to 867 s each on 16 vCPUs (AMD EPYC, Intel Xeon).", "r²SCAN response to a field in VASP, 4 runs (101 to 103 atoms): 1,043 to 2,042 s each on 16 vCPUs (AMD EPYC).", "r²SCAN+rVV10 force constants in VASP, 4 runs (101 to 103 atoms): 428 to 794 s each on 16 vCPUs (AMD EPYC, Intel Xeon).", "r²SCAN+rVV10 elastic constants in VASP, 6 runs (101 to 103 atoms): 669 to 1,490 s each on 16 vCPUs (AMD EPYC, Intel Xeon).", "HSE06 levels in VASP, 4 runs (101 to 103 atoms): 130 to 276 s each on 16 vCPUs (AMD EPYC).", "r²SCAN optical spectrum in VASP, 4 runs (101 to 103 atoms): 634 to 1,739 s each on 16 vCPUs (AMD EPYC).", "r²SCAN response to a field in VASP (again, by damped steps, as the Born charges had missed their sum rule) (101 atoms): 2,476 s on 16 vCPUs (AMD EPYC)."]}